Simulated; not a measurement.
{"formula": "Mn6(P3O10)(P2O7)2", "space_group": "P2_1/m", "property": "orbital make-up of the electronic states", "method": {"name": "r²SCAN+U (U = 1.7 eV on Mn), with Löwdin's projections of the states", "program": "our DFT code", "known_error": "In our tests on eleven compounds of Cr to Ni, VASP's U, which acts on other orbitals than our DFT code's, gave the d states 1 to 9 points more of the valence edge, in one made the lowest empty state another band's, and moved the d states' centre up by up to 0.4 eV and the anion's p down by up to 0.6 in the five where those were compared, while another choice of orbitals often changes a share by 10 to 60% of itself."}, "notes": ["Our DFT code projects the states on free atoms' orbitals, made orthogonal by Löwdin's method, and our own script averages over energy, so counts and shares are approximate.", "A shell's centre is the mean energy of the middle 80% of its filled states, over all its element's atoms, and its marks are the means around their 10% and 90% points. Its count includes its share of the bonds, so a formally empty shell has one too.", "Energies are from the Fermi level, and states are counted down to −12 eV. A shell may have gaps between its marks, so its centre is a mean and needn't be a level. Weight in a distant band can pull a mark far out, and the centre too.", "The U lowers the filled states of the shell that it acts on and raises the empty ones, so these figures depend on its size.", "Densities of states are of both spins, and are converged to about 5%, except beside narrow peaks and in dips. Those at the Fermi level are averaged over about 0.1 eV, so beside a steep edge they take in its tail.", "The rest of the states lies in shells that aren't named, such as most elements' outer s, or in no orbital, as between the atoms. Most metals' empty p shells aren't projected on, so their neighbours' counts and shares take in part of that weight.", "The remaining notes are on the crystal's structure and ground state.", "r²SCAN+U can choose the wrong magnetic order, or give one to a crystal that really has none."], "caution": "Some of these results are doubtful; see the notes after them.", "values": {"filled_shells": {"Mn 3d": {"electrons_per_atom": 5.1, "centre_eV": -2.65, "lower_mark_eV": -5.5, "upper_mark_eV": -0.7}, "P 3p": {"electrons_per_atom": 1.1, "centre_eV": -6.72, "lower_mark_eV": -10.1, "upper_mark_eV": -3.4}, "O 2p": {"electrons_per_atom": 5.0, "centre_eV": -4.44, "lower_mark_eV": -7.9, "upper_mark_eV": -1.9}}, "states_at_the_fermi_level_per_eV_per_atom": 0.16, "mean_states_per_eV_per_atom_in_ranges_from_the_fermi_level": {"−1.5 to 0 eV": 0.22, "−0.3 to 0 eV": 0.24, "0 to 0.3 eV": 0.09, "0 to 1.5 eV": 0.018}, "shares_at_the_fermi_level_percent": {"Mn 3d": 54, "O 2p": 41, "P 3p": 1, "the rest": 4}, "states_at_the_fermi_level_per_eV_per_atom_of_its_element": {"Mn 3d": 0.52, "P 3p": 0.007, "O 2p": 0.1}}, "structure": {"cell": {"a": 5.354, "b": 26.887, "c": 6.469, "beta": 107.47}, "sites": [["Mn", "4f", 0.142, 0.1858, 0.2885], ["Mn", "4f", 0.2081, 0.0499, 0.6868], ["Mn", "4f", 0.1931, 0.6005, 0.0817], ["P", "2e", 0.5693, 0.25, 0.0995], ["P", "4f", 0.2674, 0.1693, 0.8155], ["P", "4f", 0.3038, 0.0245, 0.204], ["P", "4f", 0.3121, 0.6077, 0.6202], ["O", "2e", 0.3848, 0.25, 0.2354], ["O", "2e", 0.8601, 0.25, 0.2108], ["O", "4f", 0.086, 0.1659, 0.9586], ["O", "4f", 0.1394, 0.1928, 0.5999], ["O", "4f", 0.1353, 0.0477, 0.9928], ["O", "4f", 0.1669, 0.0259, 0.3774], ["O", "4f", 0.1348, 0.5941, 0.3934], ["O", "4f", 0.1479, 0.6248, 0.7636], ["O", "4f", 0.4053, 0.1199, 0.8059], ["O", "4f", 0.404, 0.5272, 0.1717], ["O", "4f", 0.427, 0.5549, 0.7226], ["O", "4f", 0.4688, 0.1415, 0.3837], ["O", "4f", 0.5141, 0.2035, 0.9443]], "relaxed_in": "r²SCAN+U (U = 1.7 eV on Mn)", "starting_structure": "a calculated one from the Materials Project"}, "ground_state": {"method": "r²SCAN+U", "program": "our DFT code", "energy_above_hull_meV_per_atom": 3, "magnetic_order": "ferromagnetic", "kind_of_order_is_decided_in_this_method": false}, "notes_on_the_results": {"notes": ["What a shell has below the lowest energy that is counted, as in the 2s bands of N, O and F, is left out, so its count can be short. That limit may run through a band here, so the marks and centres of P 3p may depend on it.", "Within 1.5 eV of the Fermi level the density of states, per eV and atom and averaged over about 0.1 eV, is highest (0.34) at the lower end of that range. Within 1.5 eV of the Fermi level it is lowest (0.000) at the upper end of that range.", "The remaining notes are on the crystal's structure and ground state.", "The magnetic order is undecided, since the lowest states are too close to rank with confidence.", "The electrons with a U may settle in several states, and this is the lowest that a search found in this cell.", "The ground state's Fermi level lies about 0.2 eV below a gap of about 3.8 eV, with 2 holes between them for every 74 atoms. A functional without exact exchange, or a high symmetry, can spread out a carrier that the real crystal traps.", "The crystal comes out as a metal with its U, which suits insulators: a U favours moments, and an order of charges or orbitals that would open a gap can be missed."]}, "run_times": {"this_property": ["Our DFT code, r²SCAN+U single point with density of states (74 atoms, 126 k-points, 429-point k-mesh for the density of states, spin-polarised): 19 min on 32 vCPUs (Intel Xeon)."]}}